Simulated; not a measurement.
{"formula": "Sc2GeTe", "space_group": "R-3m", "property": "electric field gradients and quadrupole couplings", "method": {"name": "r²SCAN", "program": "dft", "known_error": "In our tests on 74 crystals, 83 quadrupole couplings of various elements lay typically 10% from the measured ones, and within 25% four times in five, though small ones can be far off."}, "notes": ["The gradients are for atoms at rest. Vzz is the tensor's principal value of largest size. A coupling is the size of eQVzz/h, for the isotope's tabulated quadrupole moment Q (Stone, IAEA, INDC(NDS)-0833, 2021).", "Spin–orbit coupling is left out, which can move the gradients at and beside Te. In our tests it moved some heavy elements' by next to nothing, and Bi's in Bi₂Se₃ by over half."], "caution": "Some of these results are doubtful; see the notes after them.", "structure": {"cell": {"a": 4.013, "c": 20.126}, "sites": [["Sc", "6c", 0, 0, 0.2612], ["Ge", "3a", 0, 0, 0], ["Te", "3b", 0, 0, 0.5]], "relaxed_in": "r²SCAN", "starting_structure": "a calculated one from the Alexandria database"}, "values": {"sites": {"Sc": {"Vzz_1e21_V_per_m2": 0.21, "asymmetry": 0.0, "Vzz_axis": "along c", "isotope": "45Sc", "quadrupole_coupling_size_MHz": 1.14, "highest_NQR_line_MHz": 0.244}, "Ge": {"Vzz_1e21_V_per_m2": 0.16, "asymmetry": 0.0, "isotope": "73Ge", "quadrupole_coupling_size_MHz": 0.757, "highest_NQR_line_MHz": 0.126}, "Te": {"Vzz_1e21_V_per_m2": 2.13, "asymmetry": 0.0}}}, "ground_state": {"method": "r²SCAN", "program": "dft", "energy_above_hull_meV_per_atom": 20, "magnetic_order": "none"}, "notes_on_the_results": {"notes": ["At Ge and Te, a coarser mesh of k-points may change the gradient by up to a quarter, or by 0.04 × 10²¹ V/m² where it is small.", "The remaining notes are on the crystal's structure and ground state.", "The crystal lies 20 meV per atom above another structure of this formula, one built by analogy with a form of Sc₂CTe, in space group P6_3/mmc."]}, "run_times": {"this_property": ["r²SCAN single point with electric field gradients (4 atoms, 10,976 k-points): 16 s on 16 vCPUs (AMD EPYC).", "r²SCAN single point with electric field gradients (4 atoms, 4,000 k-points): 22 s on 4 vCPUs (AMD EPYC).", "Together these used 5.7 vCPU-minutes."]}}